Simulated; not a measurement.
{"defect": "Ga in place of Al", "place": "2.3 Å into the amorphous Al₂O₃ from interface 2, amorphous In₃GaZn₂O₈ over amorphous Al₂O₃", "stack": "amorphous Al₂O₃ on amorphous In₃GaZn₂O₈", "series": ["Ga on the Al site of amorphous Al₂O₃ in a stack of amorphous Al₂O₃ on amorphous In₃GaZn₂O₈, by its depth at interface 2, amorphous In₃GaZn₂O₈ over amorphous Al₂O₃"], "model": "The clean cell has 270 atoms and is 11.0 × 11.0 Å in the plane. It repeats 15 Å of amorphous In₃GaZn₂O₈ and 12 Å of amorphous Al₂O₃, with no vacuum. The periodic stack has 15 Å of amorphous In₃GaZn₂O₈ and 12 Å of amorphous Al₂O₃, with two abrupt interfaces and no hydrogen. Both glasses were melted and quenched together, with walls to keep their cations from mixing, on the learned potential NEP89, and then annealed on the learned potential PET-MAD, while a restraint kept the layers from polarising along the normal. This one was chosen from 8 that r²SCAN relaxed, by their energies, gaps, built-in fields and odd coordinations. It was quenched as InGaZnO₄, and In then replaced half of the Ga, evenly in depth and on the sites with more neighbours. r²SCAN aged it by keeping whichever of 882 local disturbances lowered it, and relaxed its atoms and its period at a fixed area. The glass rearranged on that replacement, with atoms moving by up to 2.1 Å, so a site may have other neighbours than in the InGaZnO₄ stack. It is one model of many possible local structures.", "method": "Plane-wave PAW DFT in our DFT code, with waves that fade out about a cutoff of 510 eV and end at 561, the one k-point (¼, ¼, ¼) and 0.01 eV of Gaussian smearing. The meta-GGA r²SCAN and the screened hybrid HSE06 each relaxed all the atoms, at a fixed lattice. The learned potential PET-MAD, which knows no charge, relaxed 50 starts near this site and proposed 13 forms. Rough neutral single points, and then the relaxed states' orbitals, suggested which charges could be stable with the Fermi level between about -0.4 and 3.9 eV on HSE06's scale below. No charge past ±4 was tried, nor past ±2 in a cell that differs from the clean one only by an O atom or an added H. r²SCAN relaxed the likeliest forms, and some that were built by rule, with the charge 0 or −1. In each charge that it held, it also relaxed any new form among the lowest two that another learned potential found from those forms and 32 or more distortions. That search had two rounds, whose starts and forms are counted together, repeats included. The second had more and other distortions, and handed up to twice as many forms to r²SCAN. HSE06 relaxed the lowest of them and further starts, with the charge 0 or −1. Each charge's lowest state was then solved again, in every functional, with a free spin and a search for lower electronic states. A charge counts only if it stays at the defect. Its periodic images are removed by this study's own solution of Komsa and Pasquarello's model, with a Gaussian charge and a fitted dipole between layers of calculated permittivity, lined up at the far atoms. As a check, HSE06 relaxed each state again in a cell of twice the area, without that search. A layer's band edges are calculated apart, in the same functional on a k-mesh, and lined up by the potential at its inner atoms. They are the bulk material's, and lack a thin layer's confinement, though a monolayer's are those of the lone sheet. A crystal's have r²SCAN's shift from spin–orbit coupling, which nothing else has, and a glass's lie in the tails of its bands. No energy has vibrations or temperature.", "known_errors": "Against 10 measured levels of dangling bonds at Si and SiC under SiO₂, HSE06 was 0.58 eV off on average (28% of the gap). That failed our check, as it did no better between like cases than predicting no change. On Si its +1/0 levels were on average 0.31 eV too low (28%), and its 0/−1 levels 0.13 eV too high (12%). On SiC those of a C adatom over a second-layer C, which may not be the measured centre, were 2.01 eV too high (62%). Against 46 measured levels of main-group defects in bulk crystals, placed in the middle of such stacks' channels, HSE06 gave a value for 43, and was 0.13 eV off on average (7% of the gap). That missed our marks, but beat predicting no change between like cases. Against 24 measured levels of transition metals placed likewise, HSE06 was 0.18 eV off on average (13% of the gap). That passed our check. Against 9 measured levels in insulators, which are less surely assigned, HSE06 gave a value for 7, and was 0.54 eV off on average (8% of the insulator's calculated gap), mostly too low. That missed our marks, but beat predicting no change between like cases. Against 36 measured valence offsets at insulators, HSE06 was 0.73 eV off on average (36% of their size), mostly too low. That missed our marks, but beat predicting no change between like cases. HSE06's isotropic hyperfine couplings were a median of 22% from 9 measured ones. That missed our marks, but beat predicting no change between like cases. A 4×4 k-mesh moved r²SCAN's formation energies of seven defects by up to 0.03 eV (about 1%) in a stack on Si that is 12 Å wide, and a Si vacancy's by 0.18 eV (about 5%) in one of 11 Å. The search for forms had one round unless the method says two, and it can miss a lower one, above all in a glass. After one round, a harder search put some charge over 0.1 eV lower in r²SCAN in 18 of 70 random defects, by 0.55 eV on average (19% of those formation energies) and up to 1.3. After two, a third round did so in 8 of 50 others, by 0.47 eV on average (23% of those formation energies) and up to 1.0. A state with fewer than two unpaired electrons had our DFT code's light search for lower electronic states, and its standard one lowered none of 180 such states. In 139 defects, VASP's r²SCAN levels on the same structures differed by 0.02 eV on average (0.8% of the first layer's HSE06 gap).", "notes": ["None of the other charges that were tried gave HSE06 a deep level in that range. This cell can't show a shallow level.", "The defect may have further levels in its own layer's wider gap, since a charge whose orbital lies in the bands of amorphous In₃GaZn₂O₈ can't be kept on it here."], "conventions": "Edges, levels and orbitals count from each functional's own valence edge of amorphous In₃GaZn₂O₈, where that layer comes nearest to the defect. A formation energy has the Fermi level there, and exchanges atoms with α-Ga and fcc Al. A solid element has its r²SCAN structure, a dense k-mesh, and no spin unless it's Cr, Mn, Fe, Co or Ni. A hybrid's energy for a metal is a doubtful zero, as the program often warned there of an unstable state, and its search lowered Co and Ni by 0.1 to 0.3 eV an atom. Atoms keep their numbers in the clean stack. The near atoms' places count from the defect's centre, with z across the layers. Each is at its periodic image nearest that, so a bond may cross the cell's edge. An IAO charge is an atom's charge in our DFT code's intrinsic atomic orbitals.", "the_site_in_the_clean_stack_in_HSE06": {"atoms": [{"atom": "Al173", "bonds_angstrom": ["O 1.720", "O 1.732", "O 1.748", "O 1.788"], "bond_angles_degrees": [92.7, 98.9, 105.1, 112.4, 119.6, 127.9], "iao_charge": 1.33}]}, "band_edges_eV": {"HSE06": {"amorphous In₃GaZn₂O₈": {"valence": 0.0, "conduction": 2.26}, "amorphous Al₂O₃": {"valence": -0.4, "conduction": 5.04}}, "HISS": {"amorphous In₃GaZn₂O₈": {"valence": 0.0, "conduction": 3.19}, "amorphous Al₂O₃": {"valence": -0.49, "conduction": 6.02}}, "TASK": {"amorphous In₃GaZn₂O₈": {"valence": 0.0, "conduction": 2.07}, "amorphous Al₂O₃": {"valence": -0.52, "conduction": 5.6}}, "r²SCAN": {"amorphous In₃GaZn₂O₈": {"valence": 0.0, "conduction": 1.18}, "amorphous Al₂O₃": {"valence": -0.4, "conduction": 3.97}}}, "lowest held charges as the Fermi level rises through the gap of amorphous In₃GaZn₂O₈": {"HSE06": ["0"], "HISS": ["0"], "TASK": ["0"], "r²SCAN": ["0"]}, "charge_states": [{"charge": "0", "formation_energy_eV": {"HSE06": 3.04, "HISS": 3.19, "r²SCAN": 3.1}, "in_HSE06": {"net_spin_moment_mu_B": 0, "atoms": [{"atom": "Ga271", "bonds_angstrom": {"O120": 1.792, "O108": 1.803, "O124": 1.84, "O235": 1.865}, "bond_angles_degrees": [89.9, 97.1, 104.1, 113.8, 118.9, 131.8], "iao_charge": 1.13}], "new_bonds_angstrom": {"O108–Ga271": 1.8, "O120–Ga271": 1.79, "O124–Ga271": 1.84, "O235–Ga271": 1.87}, "largest_move_of_a_host_atom_angstrom": {"within 5 Å": 0.12, "beyond": 0.07}, "included_correction_for_periodic_images_eV": 0.0, "near_atoms_angstrom": {"Ga271": [0.0, 0.0, 0.0], "O120": [-0.37, -0.35, 1.72], "O108": [1.36, -0.98, -0.66], "O124": [-1.72, -0.44, -0.46], "O235": [0.09, 1.6, -0.96], "Al155": [-2.19, -0.31, 1.44], "Al191": [1.46, 2.56, -0.41], "Al185": [2.75, -1.1, 0.42], "Al141": [1.12, -1.35, -2.46], "Al190": [-1.74, -0.67, -2.44], "O136": [2.49, -0.13, 1.89], "O118": [1.31, 2.49, 1.38], "O111": [-0.59, -2.01, -2.34], "Al144": [-1.32, 2.25, -1.84], "O252": [-2.24, 1.41, 1.93], "Zn55": [0.97, -0.57, 3.08], "O86": [2.9, 1.54, -0.24]}}, "change of HSE06's formation energy in a cell of twice the area, eV": 0.0, "higher_forms_without_the_electronic_search": {"r²SCAN": [{"eV_higher": 0.63, "net_spin_moment_mu_B": 0, "new_bonds_angstrom": {"O71–Al191": 1.87, "O108–Ga271": 1.9, "O118–Ga271": 2.02, "O120–Ga271": 1.87, "O124–Ga271": 1.94, "O235–Ga271": 1.95}, "broken_bonds_angstrom": {"O118–Al191": 2.99, "O124–Al152": 2.72}}]}}], "to_add_to_HSE06's_formation_energies_eV": {"with Al from amorphous Al₂O₃ that is in equilibrium with the element O": -7.49}, "charges_tried_and_not_held": {"HSE06": {"−1": "an electron lay in the stack's own empty states, wholly or in part"}, "r²SCAN": {"−1": "an electron lay in the stack's own empty states, wholly or in part"}}, "agreement_of_the_functionals": {"formation_energies_of_one_sign": "1 of 1"}, "run_times": ["r²SCAN relaxation in our DFT code, 8 runs (270 atoms): 64 to 2,442 s each on 16 vCPUs (AMD EPYC, Intel Xeon).", "search of the defect's forms with the learned potential PET-MAD, 2 runs (270 atoms): 409 to 425 s each on 16 vCPUs (AMD EPYC).", "r²SCAN single point with a search for lower states in our DFT code, 2 runs (270 atoms): 129 to 229 s each on 16 vCPUs (AMD EPYC, Intel Xeon).", "r²SCAN rough single points on the proposed forms in our DFT code, 4 runs (270 atoms): 99 to 132 s each on 16 vCPUs (AMD EPYC, AMD EPYC 9R45, Intel Xeon 6975P-C).", "relaxations with a learned potential, and not DFT, 2 runs (270 atoms): 8 to 16 s each on one shared H100.", "HSE06 relaxation in our DFT code, 2 runs (270 to 540 atoms): 25 to 32 s each on one H200.", "HSE06 single point with a search for lower states in our DFT code, 2 runs (270 atoms): 598 to 969 s each on 32 vCPUs (AMD EPYC, Intel Xeon).", "HSE06 relaxation in our DFT code (270 atoms): 714 s on 16 vCPUs (AMD EPYC).", "HSE06 relaxation in our DFT code (270 atoms): 1,854 s on 32 vCPUs (Intel Xeon).", "HISS single point with a search for lower states in our DFT code, 2 runs (270 atoms): 790 to 909 s each on 32 vCPUs (AMD EPYC, Intel Xeon).", "TASK single point with a search for lower states in our DFT code, 2 runs (270 atoms): 136 to 196 s each on 16 vCPUs (AMD EPYC).", "HSE06 relaxation in our DFT code (540 atoms): 43 s on one H100."]}